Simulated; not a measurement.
{"formula": "ZnTiN2", "space_group": "Pna2_1", "property": "surface energy and band edges", "of": {"face": "(1 1 0)", "terminations": ["ZnN, with Ti at 0.31 Å beneath it as cut", "ZnN, with ZnN at 0.35 Å beneath it as cut"]}, "method": {"name": "r²SCAN on a slab", "program": "dft"}, "notes": ["The cut breaks 8.9 Zn–N (2.04 to 2.05 Å) and 4.5 Ti–N (1.92 to 1.93 Å) bonds per nm², for the two new faces together.", "The slab's two sides differ, so its energy and stress are their means, and any pair of numbers is in the order of the terminations.", "The slab is bare and stoichiometric. A learned potential (PET-OMat) chose its cut.", "The remaining notes are on the crystal's structure and ground state.", "The gap in r²SCAN is typically 20 to 30% too narrow, by our tests."], "caution": "Some of these results are doubtful; see the notes after them.", "structure": {"cell": {"a": 5.653, "b": 6.525, "c": 5.189}, "sites": [["Zn", "4a", 0.0867, 0.124, 0], ["Ti", "4a", 0.0835, 0.6258, 0.0008], ["N", "4a", 0.0709, 0.6147, 0.6301], ["N", "4a", 0.0896, 0.1349, 0.6058]], "relaxed_in": "r²SCAN", "starting_structure": "a calculated one from the Materials Project", "slab": {"atoms": 80, "thickness_A": 21.4, "surface_cell": {"a": 5.19, "b": 8.63, "gamma": 90.0}}}, "values": {"mean_surface_energy_J_per_m2": null, "ionisation_energy_eV": null, "electron_affinity_eV": null}, "ground_state": {"method": "r²SCAN", "program": "dft", "energy_above_hull_meV_per_atom": 0, "magnetic_order": "none"}, "notes_on_the_results": {"notes": ["As cut, the slab has an electric field inside, from a polar cut or from charge that passes between its sides, and it wasn't relaxed. Another termination of this face needn't have one. Such a field tilts a slab's levels, and makes its energy depend on its thickness. So its figures are unreliable, and none is given as a value.", "The remaining notes are on the crystal's structure and ground state.", "Only estimates put some other structures of this formula higher, so one may still be lower. They rest partly on a stored DFT result in the DFT code's r²SCAN, and partly on a structure that a learned potential relaxed, and DFT didn't."], "on_the_method": {"known_error": "None applies, since it gives no value."}}, "run_times": {"this_property": ["The learned potential PET-OMat, first guess at the structure, which DFT may not use (16 atoms): 8 s on 4 vCPUs (AMD EPYC).", "The learned potential PET-OMat, screening and relaxations of candidate slabs, 3 runs (at most 128 atoms): from 35 s (1 face) to 6.4 min (13 faces) on 16 vCPUs (Intel Xeon), summing to 9.1 min.", "r²SCAN relaxation in a fixed cell, 2 runs (32 atoms, 12 k-points, cell with vacuum): 43 s (5 steps) and 64 s (6 steps) on 4 vCPUs (Intel Xeon 6975P-C).", "r²SCAN single point, 5 runs: from 8 s (16 atoms, 80 k-points) to 2.0 min (16 atoms, 1,232 k-points) on 4 vCPUs, summing to 4.4 min.", "r²SCAN relaxation in a fixed cell, 6 runs (cell with vacuum): from 11 s (32 atoms, 12 k-points, 5 steps) to 28 s (80 atoms, 8 k-points, 6 steps) on 16 vCPUs (AMD EPYC), summing to 1.7 min.", "r²SCAN single point, 7 runs (cell with vacuum): from 9 s (48 atoms, 12 k-points) to 7.2 min (80 atoms, 77 k-points) on 16 vCPUs, summing to 9.0 min.", "r²SCAN single point, 6 runs: from 11 s (16 atoms, 72 k-points) to 26 s (48 atoms, 6 k-points, cell with vacuum) on 4 vCPUs (AMD EPYC), summing to 1.8 min.", "r²SCAN single point with band energies, 4 runs (cell with vacuum): from 30 s (48 atoms, 16 k-points, bands at 38 k-points) to 2.8 min (80 atoms, 12 k-points, bands at 22 k-points) on 16 vCPUs, summing to 4.4 min.", "r²SCAN single point with band energies, 2 runs (16 atoms, bands at 1 k-point): 7 s (32 k-points) and 9 s (54 k-points) on 4 vCPUs (AMD EPYC).", "HSE06 single point with band energies (16 atoms, 54 k-points, bands at 6 k-points): 43 s on 16 vCPUs (AMD EPYC).", "HSE06 single point, 4 runs (cell with vacuum): from 26 s (32 atoms, 6 k-points) to 69 s (48 atoms, 6 k-points) on 16 vCPUs, summing to 3.2 min.", "Together these used 8.1 vCPU-hours.", "These runs were for 5 cuts of its faces together."]}}